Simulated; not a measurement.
{"formula": "Y4N3S", "space_group": "P6_3/mmc", "property": "relaxed structure and formation energy", "method": {"name": "r²SCAN", "program": "dft", "known_error": "On compounds other than oxides and halides in our tests, it missed measured formation enthalpies by 0.06 eV per atom and volumes by 1.6% on average. Its competing phases and elements may have used any of our builds. Put on one zero, their energies agreed within 0.13 meV per atom in nine of ten, but about one magnetic run in fifty ended in another state."}, "notes": ["A learned potential took the relaxation's first steps, and DFT finished it. No distortion of lower symmetry was looked for, except any that an order of spins or orbitals brings, so the crystal may be unstable against one.", "The hull is built from a list of measured and predicted phases of these elements, in the same method. Most of those were relaxed by a learned potential and then loosely by DFT, which in a few left the potential's cell as it was.", "In our tests the cohesive energies of 22 transition metals missed by 0.4 eV per atom on average, and a compound carries its elements' errors in proportion.", "The states at the Fermi level are averaged over about 0.1 eV.", "A label such as Y1 counts that element's sites, in the structure's order.", "The formation energy is relative to hcp Y (ferromagnetic in r²SCAN, unlike the real metal; the moments lower that metal by about 40 meV per Y atom), N₂ molecules and orthorhombic S₈."], "caution": "Some of these results are doubtful; see the notes after them.", "values": {"formation_energy_eV_per_atom": -2.03, "energy_above_hull_meV_per_atom": 7, "cohesive_energy_eV_per_atom": 6.26, "band_gap_eV": 0.0, "states_at_fermi_level_per_eV_per_atom": 0.16, "unenhanced_sommerfeld_coefficient_mJ_per_K2_per_mol_of_atoms": 0.37, "density_g_per_cm3": 5.5, "volume_Å3_per_atom": 16.22, "magnetic_order": "none", "dimensions_of_bonding": 3, "is_polar": false, "nearest_neighbours_Å": {"Y–N": 2.37, "Y–S": 2.8}, "neighbours": {"Y1": "3 N at 2.37 Å, 3 S at 2.80 Å and 9 Y (3 at 3.40 and 6 at 3.54 Å) [YN₃S₃ octahedron, angles 78 to 97°]", "Y2": "6 N (3 at 2.45 and 3 at 2.55 Å) and 12 Y (3 at 3.39, 3 at 3.40 and 6 at 3.54 Å) [YN₆ octahedron]", "N1": "6 Y at 2.45 Å", "N2": "6 Y (3 at 2.37 and 3 at 2.55 Å)", "S": "6 Y at 2.80 Å"}, "lowest_mixture_of_other_formulas": [{"formula": "Y3N2S", "space_group": "P-3m1", "share_of_atoms": 0.75, "formation_energy_eV_per_atom": -2.062, "structure_is_from": "OQMD"}, {"formula": "YN", "space_group": "Fm-3m", "share_of_atoms": 0.25, "formation_energy_eV_per_atom": -1.959, "structure_is_from": "the Materials Project"}], "energy_above_that_mixture_meV_per_atom": 7}, "structure": {"cell": {"a": 3.538, "c": 23.94}, "sites": [["Y", "4e", 0, 0, 0.1701], ["Y", "4f", "1/3", "2/3", 0.0564], ["N", "2a", 0, 0, 0], ["N", "4f", "1/3", "2/3", 0.6203], ["S", "2c", "1/3", "2/3", 0.25]], "relaxed_in": "r²SCAN", "before_relaxation": {"source": "a calculated one from the Open Quantum Materials Database", "space_group": "P6_3/mmc", "cell": {"a": 3.534, "c": 23.959}, "sites": [["Y", "4e", 0, 0, 0.1703], ["Y", "4f", "1/3", "2/3", 0.0565], ["N", "2a", 0, 0, 0], ["N", "4f", "1/3", "2/3", 0.6199], ["S", "2c", "1/3", "2/3", 0.25]]}}, "notes_on_the_results": {"notes": ["Through its 3 N and 3 S, Y1 shares a face with 1 Y, edges with 9 Y, and corners with 9 Y (Y–N/S–Y 137 to 173°). Through its 6 N, Y2 shares edges with 12 Y, and corners with 6 Y (Y–N–Y 173 to 180°).", "Another structure of this formula, one from Alexandria in space group R-3m, lies 6 meV per atom below the crystal. That structure has a formation energy of −2.036 eV per atom and 16.2 Å³ per atom, and is listed with 8 atoms in its primitive cell. On its own mesh of k-points, that structure's gap is zero in r²SCAN.", "No lower state came from starting with parallel spins."]}, "run_times": {"relaxation_and_ground_state": ["The learned potential PET-MAD, first guess at the structure, which DFT may not use (16 atoms): 13 s on 4 vCPUs (AMD EPYC).", "r²SCAN single point, 4 runs (16 atoms): from 12 s (200 k-points, light settings) to 20 s (200 k-points, spin-polarised, light settings) on 4 vCPUs (AMD EPYC), summing to 66 s.", "r²SCAN single point (16 atoms, 588 k-points): 14 s on 16 vCPUs (Intel Xeon).", "r²SCAN relaxation (16 atoms, 242 k-points, 6 steps): 6 s on 16 vCPUs (AMD EPYC).", "r²SCAN single point with band energies (16 atoms, 242 k-points, bands at 104 k-points): 10 s on 16 vCPUs (AMD EPYC).", "Together these used 13 vCPU-minutes."]}}